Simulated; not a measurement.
{"material": "NbCr₂ on CdS(000-1)", "family": "metallic compounds on III–V and II–VI semiconductors", "design": {"semiconductor": "CdS", "face": "(000-1)", "contact": "NbCr2"}, "name": "NbCr₂ on CdS(000-1)", "semiconductor": "CdS", "semiconductor_face": "(000-1)", "contact": "NbCr2", "contact_structure": "relaxed from COD 1524739", "contact_space_group": "Fd-3m", "spin": "none, so any magnetic order is left out", "terminating_element": null, "segregated_element": null, "method": "Periodic cells of alternating semiconductor and contact, each with two interfaces and its own orientation of the contact, which takes the strain. The learned potential PET-MAD chose each cell's endings and arrangement. Our DFT code then relaxed all but the semiconductor's middle in r²SCAN (PAW, 480 eV). A barrier joins r²SCAN's Fermi level to the bulk's HSE06 band edges through the electrostatic potential in that middle, with spin–orbit coupling in the valence edge. It is the named face's, and the interface energy is the mean of that face's and the opposite one's. The interface energy is against the bulk semiconductor and the strained contact, whose strain energy is the learned potential's, at the chemical potentials given, which are in the middle of any range that is left free, and against the pure element for any added atoms. That with no reservoir has each cell at the potentials that favour it least, of those that the two crystals allow. A relaxation has settled once its forces are under 0.12 eV/Å and the next step promises under 0.03 eV, or once they are under 0.35 eV/Å and two steps have gained under 0.03 eV.", "check_against_measurements": {"summary": "This method failed its comparison with measurements on such contacts. Against 47 published barriers of cleanly laid contacts on III–V crystals, nearly all pure metals and two on an antimony-covered face, it was 0.30 eV off (root mean square), and 0.19 eV too low on average. The difference between two contacts on one crystal was 0.22 eV off, which is worse than the 0.17 eV of predicting none, though the difference between two semiconductors under one metal did beat that. These compounds, the ordered alloys and interface energies are unchecked. So these values are this method's, and aren't known to be a real contact's.", "properties": {}}, "notes": ["on this polar face the barrier is rough, as the potential's slope in the semiconductor's middle is followed in a straight line to the face", "every interface is clean and at 0 K; the search lets the outer 3 to 4 Å of each crystal mix, which for a reactive metal can take up most or all of the contact, as that may be only 11 Å thick", "the search is short and can miss the lowest arrangement, and the barriers have no image lowering or band bending", "the k-mesh is shifted to leave out the zone's centre, so states at a band's very edge aren't sampled; a negative barrier means that the Fermi level lies in the band, and its size is rough", "VASP supplied the band edges' small steps from the k-mesh to the true extrema, and the spin–orbit shift", "the search could add or remove outer atoms, so the element that meets the contact needn't be the one that usually ends this face", "the comparison with measurements above has no II–VI crystal; in a separate one, electron barriers on ZnS, ZnTe and CdTe were nearly 0.4 eV too low"], "caution": "Some of these results are doubtful; see the notes after them.", "electron_barrier_eV": 0.35, "hole_barrier_eV": 1.82, "hse06_band_gap_eV": 2.16, "interface_energy_J_per_m2": 0.2, "interface_energy_with_no_reservoir_J_per_m2": 0.89, "values_are": "means over the cells", "cells_without_a_result": 0, "barrier_standard_error_eV": 0.1, "barrier_standard_error_is": "from the 0.14 eV by which such a contact's cells usually scatter", "chemical_potentials_against_the_elements_eV": {"Cd": -0.81, "S": -0.81, "Nb": -0.04, "Cr": -0.02}, "cells": [{"contact_face": "(100)", "contact_strains_percent": [4.5, 0.5], "area_angstrom2": 75.3, "formula": "Cd34Cr48Nb28S42", "electron_barrier_eV": 0.44, "hole_barrier_eV": 1.72, "interface_energy_J_per_m2": 0.16, "rough_electron_barrier_at_the_opposite_face_eV": -0.42, "depth_of_the_deepest_atom_whose_bonding_differs_from_the_bulks_angstrom": 4.1, "k_mesh": [4, 4, 1], "largest_force_eV_per_angstrom": 0.109, "relaxation_settled": true, "thickest_mixed_layer_angstrom": 0.6, "contact_atoms": 76, "contact_atoms_over_3.6_angstrom_from_the_semiconductors": 51, "structure_from_the_learned_potential": {"lattice_angstrom": [[6.256, 3.612, 0.0], [-8.341, 7.223, 0.0], [-1.096, -2.489, 39.571]], "species": ["Cr", "Cr", "Cr", "Cr", "Cr", "Cr", "Nb", "Nb", "Nb", "Cr", "Cr", "Cr", "Cr", "Cr", "Cr", "Nb", "Nb", "Nb", "S", "S", "S", "S", "S", "Nb", "S", "Cd", "Cd", "Cd", "Cd", "Cd", "S", "S", "S", "S", "S", "Cd", "Cd", "Cd", "Cd", "Cd", "S", "S", "S", "S", "S", "Cd", "Cd", "Cd", "Cd", "Cd", "S", "S", "S", "S", "S", "Cd", "Cd", "Cd", "Cd", "Cd", "S", "S", "S", "S", "S", "Cd", "Cd", "Cd", "Cd", "Cd", "S", "S", "S", "S", "S", "Cd", "Cd", "Cd", "Cd", "Cd", "S", "S", "S", "S", "S", "Cd", "Cd", "Cd", "Cd", "S", "S", "S", "S", "S", "S", "Nb", "Nb", "Nb", "Cr", "Cr", "Cr", "Cr", "Cr", "Cr", "Nb", "Nb", "Nb", "Cr", "Cr", "Cr", "Cr", "Cr", "Cr", "Nb", "Nb", "Nb", "Cr", "Cr", "Cr", "Cr", "Cr", "Cr", "Nb", "Nb", "Nb", "Cr", "Cr", "Cr", "Cr", "Cr", "Cr", "Nb", "Nb", "Nb", "Cr", "Cr", "Cr", "Cr", "Cr", "Cr", "Nb", "Nb", "Nb", "Cr", "Cr", "Cr", "Cr", "Cr", "Cr", "Nb", "Nb", "Nb"], "cartesian_positions_angstrom": [[-2.952, 9.16, -14.776], [-4.352, 4.35, -14.737], [2.92, 2.546, -14.744], [-0.516, 8.55, -14.723], [0.467, 3.189, -14.68], [-1.93, 3.771, -14.667], [-7.272, 7.672, -13.992], [-2.521, 6.476, -13.946], [2.478, 5.253, -13.879], [-5.222, 6.074, -13.249], [-4.628, 8.227, -13.165], [-1.026, 2.205, -13.028], [4.586, 3.416, -13.016], [0.246, 7.08, -12.899], [-0.401, 4.734, -12.817], [-1.736, 8.881, -12.278], [-3.266, 4.137, -12.219], [1.729, 2.906, -12.198], [1.554, 5.542, -11.584], [0.19, 0.6, -11.617], [-1.758, 6.41, -11.589], [-5.527, 5.203, -11.218], [-4.312, 9.231, -11.145], [3.848, 4.683, -11.063], [-1.207, 3.355, -11.033], [1.817, 3.422, -9.208], [0.047, 7.278, -8.918], [-4.192, 7.27, -8.995], [-2.069, 10.804, -8.782], [-2.025, 3.664, -8.476], [4.092, 4.749, -8.22], [-2.077, 8.396, -8.11], [-4.142, 4.886, -8.057], [-6.27, 8.38, -8.051], [0.092, 4.906, -8.038], [-6.256, 8.427, -5.5], [-4.17, 4.816, -5.5], [-2.085, 8.427, -5.5], [4.17, 4.816, -5.5], [0.0, 4.816, -5.5], [-4.17, 7.223, -4.666], [-2.085, 3.612, -4.666], [0.0, 7.223, -4.666], [0.0, 0.0, -4.666], [2.085, 3.612, -4.666], [-4.17, 7.223, -2.112], [-2.085, 3.612, -2.112], [0.0, 7.223, -2.112], [0.0, 0.0, -2.112], [2.085, 3.612, -2.112], [-6.256, 8.427, -1.277], [-4.17, 4.816, -1.277], [-2.085, 8.427, -1.277], [4.17, 4.816, -1.277], [0.0, 4.816, -1.277], [-6.256, 8.427, 1.277], [-4.17, 4.816, 1.277], [-2.085, 8.427, 1.277], [4.17, 4.816, 1.277], [0.0, 4.816, 1.277], [-4.17, 7.223, 2.112], [-2.085, 3.612, 2.112], [0.0, 7.223, 2.112], [0.0, 0.0, 2.112], [2.085, 3.612, 2.112], [-4.17, 7.223, 4.666], [-2.085, 3.612, 4.666], [0.0, 7.223, 4.666], [0.0, 0.0, 4.666], [2.085, 3.612, 4.666], [-6.256, 8.427, 5.5], [-4.17, 4.816, 5.5], [-2.085, 8.427, 5.5], [4.17, 4.816, 5.5], [0.0, 4.816, 5.5], [4.115, 4.939, 8.023], [-4.273, 4.665, 8.028], [-1.941, 8.306, 8.034], [-6.239, 8.428, 8.035], [-0.142, 4.903, 8.069], [-2.123, 10.817, 8.694], [-4.149, 7.189, 8.76], [2.032, 3.634, 8.785], [-2.147, 3.619, 9.086], [0.001, 7.188, 9.135], [-3.535, 6.342, 10.991], [2.102, 4.505, 11.088], [-8.132, 7.224, 11.112], [-3.202, 3.541, 11.631], [-2.403, 8.444, 12.772], [1.263, 2.38, 12.831], [0.391, 6.762, 13.224], [-1.182, 4.399, 13.312], [-5.573, 6.213, 13.363], [4.19, 3.682, 13.409], [-2.984, 6.192, 13.818], [-7.783, 7.378, 13.872], [2.181, 5.212, 13.914], [-0.897, 8.339, 14.536], [2.579, 2.451, 14.701], [0.115, 3.035, 14.707], [-3.437, 9.037, 14.696], [-4.693, 4.34, 14.697], [-2.509, 3.535, 14.824], [-0.418, 5.75, 15.422], [-5.242, 7.092, 15.592], [4.491, 4.604, 15.674], [-2.458, 7.601, 16.315], [1.638, 3.911, 16.352], [0.956, 1.51, 16.399], [-1.796, 9.933, 16.394], [-3.171, 5.22, 16.451], [2.306, 6.332, 16.475], [3.767, 2.204, 17.253], [0.292, 8.205, 17.15], [-1.107, 3.385, 17.25], [3.215, 4.856, 18.118], [-6.491, 7.281, 18.085], [-1.617, 6.094, 18.036], [-0.588, 0.669, 18.127], [-4.051, 6.7, 18.089], [0.785, 5.476, 18.049], [-2.142, 8.793, 18.904], [-3.552, 3.975, 18.921], [1.316, 2.764, 18.927], [-1.461, 2.183, 19.799], [-4.932, 8.19, 19.771], [-0.073, 6.977, 19.743], [4.102, 3.381, 19.793], [-5.634, 5.774, 19.755], [-0.755, 4.58, 19.768], [0.621, 0.367, 20.621], [-2.843, 6.38, 20.598], [2.015, 5.173, 20.629], [0.106, 3.063, 21.492], [-3.381, 9.1, 21.452], [-4.742, 4.268, 21.424], [2.527, 2.476, 21.477], [-0.948, 8.482, 21.418], [-2.308, 3.67, 21.477], [-5.281, 7.0, 22.287], [-0.414, 5.755, 22.304], [4.448, 4.587, 22.35], [1.664, 3.969, 23.178], [-1.817, 10.004, 23.124], [-3.174, 5.173, 23.136], [0.962, 1.562, 23.186], [-2.503, 7.583, 23.113], [2.383, 6.372, 23.147], [3.773, 2.169, 24.016], [0.281, 8.186, 23.867], [-1.111, 3.372, 24.114]]}, "structure_relaxed_in_r2scan": {"lattice_angstrom": [[6.256, 3.612, 0.0], [-8.341, 7.223, 0.0], [-1.112, -2.514, 39.513]], "species": ["Cr", "Cr", "Cr", "Cr", "Cr", "Cr", "Nb", "Nb", "Nb", "Cr", "Cr", "Cr", "Cr", "Cr", "Cr", "Nb", "Nb", "Nb", "S", "S", "S", "S", "S", "Nb", "S", "Cd", "Cd", "Cd", "Cd", "Cd", "S", "S", "S", "S", "S", "Cd", "Cd", "Cd", "Cd", "Cd", "S", "S", "S", "S", "S", "Cd", "Cd", "Cd", "Cd", "Cd", "S", "S", "S", "S", "S", "Cd", "Cd", "Cd", "Cd", "Cd", "S", "S", "S", "S", "S", "Cd", "Cd", "Cd", "Cd", "Cd", "S", "S", "S", "S", "S", "Cd", "Cd", "Cd", "Cd", "Cd", "S", "S", "S", "S", "S", "Cd", "Cd", "Cd", "Cd", "S", "S", "S", "S", "S", "S", "Nb", "Nb", "Nb", "Cr", "Cr", "Cr", "Cr", "Cr", "Cr", "Nb", "Nb", "Nb", "Cr", "Cr", "Cr", "Cr", "Cr", "Cr", "Nb", "Nb", "Nb", "Cr", "Cr", "Cr", "Cr", "Cr", "Cr", "Nb", "Nb", "Nb", "Cr", "Cr", "Cr", "Cr", "Cr", "Cr", "Nb", "Nb", "Nb", "Cr", "Cr", "Cr", "Cr", "Cr", "Cr", "Nb", "Nb", "Nb", "Cr", "Cr", "Cr", "Cr", "Cr", "Cr", "Nb", "Nb", "Nb"], "cartesian_positions_angstrom": [[-2.899, 9.17, -14.737], [-4.317, 4.405, -14.728], [2.929, 2.556, -14.739], [-0.436, 8.577, -14.672], [0.453, 3.198, -14.673], [-1.944, 3.8, -14.686], [-7.265, 7.695, -14.001], [-2.466, 6.496, -13.922], [2.461, 5.275, -13.896], [-5.159, 6.157, -13.221], [-4.519, 8.277, -13.167], [-1.019, 2.225, -12.978], [4.638, 3.424, -13.009], [0.327, 7.105, -12.923], [-0.426, 4.678, -12.762], [-1.654, 8.919, -12.271], [-3.272, 4.175, -12.261], [1.835, 2.841, -12.228], [1.524, 5.467, -11.575], [0.271, 0.678, -11.578], [-1.669, 6.452, -11.565], [-5.468, 5.18, -11.193], [-4.25, 9.273, -11.095], [3.822, 4.644, -11.026], [-1.334, 3.344, -10.959], [1.734, 3.378, -9.242], [0.002, 7.266, -9.004], [-4.217, 7.267, -9.02], [-2.124, 10.789, -8.839], [-2.073, 3.656, -8.448], [4.035, 4.729, -8.186], [-2.106, 8.384, -8.085], [-4.194, 4.885, -8.031], [-6.308, 8.347, -8.038], [0.055, 4.914, -8.017], [-6.256, 8.427, -5.5], [-4.17, 4.816, -5.5], [-2.085, 8.427, -5.5], [4.17, 4.816, -5.5], [0.0, 4.816, -5.5], [-4.17, 7.223, -4.666], [-2.085, 3.612, -4.666], [0.0, 7.223, -4.666], [0.0, 0.0, -4.666], [2.085, 3.612, -4.666], [-4.17, 7.223, -2.112], [-2.085, 3.612, -2.112], [0.0, 7.223, -2.112], [0.0, 0.0, -2.112], [2.085, 3.612, -2.112], [-6.256, 8.427, -1.277], [-4.17, 4.816, -1.277], [-2.085, 8.427, -1.277], [4.17, 4.816, -1.277], [0.0, 4.816, -1.277], [-6.256, 8.427, 1.277], [-4.17, 4.816, 1.277], [-2.085, 8.427, 1.277], [4.17, 4.816, 1.277], [0.0, 4.816, 1.277], [-4.17, 7.223, 2.112], [-2.085, 3.612, 2.112], [0.0, 7.223, 2.112], [0.0, 0.0, 2.112], [2.085, 3.612, 2.112], [-4.17, 7.223, 4.666], [-2.085, 3.612, 4.666], [0.0, 7.223, 4.666], [0.0, 0.0, 4.666], [2.085, 3.612, 4.666], [-6.256, 8.427, 5.5], [-4.17, 4.816, 5.5], [-2.085, 8.427, 5.5], [4.17, 4.816, 5.5], [0.0, 4.816, 5.5], [4.14, 4.927, 8.038], [-4.249, 4.645, 8.039], [-1.954, 8.329, 8.048], [-6.265, 8.432, 8.066], [-0.154, 4.893, 8.084], [-2.121, 10.806, 8.773], [-4.154, 7.178, 8.735], [2.035, 3.65, 8.798], [-2.14, 3.614, 9.073], [-0.004, 7.191, 9.113], [-3.52, 6.324, 10.957], [2.18, 4.658, 11.058], [-8.099, 7.198, 11.239], [-3.321, 3.657, 11.816], [-2.519, 8.346, 12.669], [1.385, 2.548, 12.907], [0.343, 6.766, 13.26], [-1.174, 4.384, 13.37], [-5.656, 6.286, 13.405], [4.313, 3.816, 13.448], [-3.05, 6.15, 13.793], [-7.722, 7.654, 14.023], [2.144, 5.163, 13.942], [-1.014, 8.354, 14.525], [2.702, 2.46, 14.77], [0.154, 3.062, 14.828], [-3.441, 9.019, 14.62], [-4.675, 4.34, 14.649], [-2.567, 3.546, 14.851], [-0.463, 5.765, 15.449], [-5.237, 7.012, 15.678], [4.454, 4.551, 15.771], [-2.447, 7.654, 16.304], [1.624, 3.87, 16.369], [0.971, 1.498, 16.463], [-1.798, 9.942, 16.425], [-3.16, 5.209, 16.456], [2.284, 6.312, 16.473], [3.788, 2.178, 17.298], [0.31, 8.202, 17.203], [-1.124, 3.378, 17.262], [3.185, 4.861, 18.141], [-6.462, 7.28, 18.117], [-1.605, 6.089, 18.05], [-0.595, 0.661, 18.156], [-4.005, 6.695, 18.101], [0.79, 5.485, 18.043], [-2.116, 8.779, 18.932], [-3.54, 3.983, 18.921], [1.32, 2.764, 18.935], [-1.446, 2.169, 19.787], [-4.919, 8.165, 19.774], [-0.068, 6.974, 19.753], [4.104, 3.358, 19.789], [-5.613, 5.758, 19.771], [-0.745, 4.579, 19.757], [0.628, 0.351, 20.616], [-2.821, 6.367, 20.601], [2.015, 5.165, 20.612], [0.118, 3.051, 21.472], [-3.378, 9.094, 21.445], [-4.729, 4.255, 21.399], [2.531, 2.461, 21.447], [-0.935, 8.47, 21.412], [-2.292, 3.66, 21.46], [-5.258, 6.998, 22.266], [-0.404, 5.732, 22.282], [4.45, 4.573, 22.302], [1.672, 3.965, 23.131], [-1.812, 9.984, 23.103], [-3.167, 5.178, 23.12], [0.978, 1.541, 23.16], [-2.487, 7.572, 23.093], [2.392, 6.395, 23.101], [3.765, 2.164, 23.969], [0.289, 8.182, 23.834], [-1.111, 3.353, 24.044]]}}, {"contact_face": "(111)", "contact_strains_percent": [-1.5, -1.5], "area_angstrom2": 60.2, "formula": "Cd28Cr38Nb25S34", "electron_barrier_eV": 0.25, "hole_barrier_eV": 1.91, "interface_energy_J_per_m2": 0.24, "rough_electron_barrier_at_the_opposite_face_eV": -0.25, "depth_of_the_deepest_atom_whose_bonding_differs_from_the_bulks_angstrom": 4.2, "k_mesh": [4, 4, 1], "largest_force_eV_per_angstrom": 0.106, "relaxation_settled": true, "thickest_mixed_layer_angstrom": 0.6, "contact_atoms": 63, "contact_atoms_over_3.6_angstrom_from_the_semiconductors": 42, "structure_from_the_learned_potential": {"lattice_angstrom": [[8.341, 0.0, 0.0], [4.17, 7.223, 0.0], [-4.712, -3.47, 39.52]], "species": ["Cr", "Cr", "Cr", "Cr", "Cr", "Cr", "Cr", "Cr", "Cr", "Nb", "Nb", "Nb", "Cr", "Cr", "Cr", "Nb", "Nb", "Nb", "S", "S", "S", "S", "S", "Nb", "Cd", "Cd", "Cd", "S", "Cd", "S", "S", "S", "Cd", "Cd", "Cd", "Cd", "S", "S", "S", "S", "Cd", "Cd", "Cd", "Cd", "S", "S", "S", "S", "Cd", "Cd", "Cd", "Cd", "S", "S", "S", "S", "Cd", "Cd", "Cd", "Cd", "S", "S", "S", "S", "Cd", "Cd", "Cd", "Cd", "S", "S", "S", "S", "Cd", "Cd", "Cd", "S", "Cd", "S", "S", "S", "Nb", "Nb", "Nb", "Cr", "S", "Cr", "Nb", "Nb", "Nb", "Cr", "Cr", "Cr", "Cr", "Cr", "Cr", "Cr", "Cr", "Cr", "Nb", "Nb", "Nb", "Cr", "Cr", "Cr", "Nb", "Nb", "Nb", "Cr", "Cr", "Cr", "Cr", "Cr", "Cr", "Cr", "Cr", "Cr", "Nb", "Nb", "Nb", "Cr", "Cr", "Cr", "Nb", "Nb", "Nb"], "cartesian_positions_angstrom": [[2.716, 4.483, -15.05], [2.73, 2.027, -15.017], [6.899, 2.029, -14.995], [4.837, 3.255, -14.965], [8.953, 5.664, -14.98], [0.648, 0.816, -14.967], [11.055, 6.856, -14.954], [6.897, 4.447, -14.946], [6.89, 6.841, -14.93], [8.988, 3.281, -13.565], [4.827, 0.798, -13.391], [4.819, 5.639, -13.327], [3.36, 3.344, -13.098], [7.556, 0.871, -12.956], [7.487, 5.699, -12.863], [2.029, 0.935, -12.532], [6.229, 3.117, -12.46], [10.344, 5.517, -12.486], [4.117, 2.33, -11.314], [8.496, 2.227, -11.328], [12.002, 6.668, -11.261], [8.715, 6.787, -11.196], [6.03, 5.158, -11.084], [8.272, 4.466, -10.708], [2.622, 4.027, -9.79], [0.234, 0.051, -8.758], [4.064, 0.091, -8.576], [8.417, 4.786, -8.147], [6.221, 3.527, -8.531], [2.122, 1.505, -8.098], [6.322, 1.105, -8.049], [4.207, 4.852, -8.019], [6.256, 1.204, -5.5], [8.341, 4.816, -5.5], [2.085, 1.204, -5.5], [4.17, 4.816, -5.5], [0.0, 0.0, -4.666], [10.426, 3.612, -4.666], [8.341, 7.223, -4.666], [6.256, 3.612, -4.666], [0.0, 0.0, -2.112], [10.426, 3.612, -2.112], [8.341, 7.223, -2.112], [6.256, 3.612, -2.112], [6.256, 1.204, -1.277], [8.341, 4.816, -1.277], [2.085, 1.204, -1.277], [4.17, 4.816, -1.277], [6.256, 1.204, 1.277], [8.341, 4.816, 1.277], [2.085, 1.204, 1.277], [4.17, 4.816, 1.277], [0.0, 0.0, 2.112], [10.426, 3.612, 2.112], [8.341, 7.223, 2.112], [6.256, 3.612, 2.112], [0.0, 0.0, 4.666], [10.426, 3.612, 4.666], [8.341, 7.223, 4.666], [6.256, 3.612, 4.666], [6.256, 1.204, 5.5], [8.341, 4.816, 5.5], [2.085, 1.204, 5.5], [4.17, 4.816, 5.5], [6.283, 1.323, 7.982], [8.343, 4.723, 8.032], [2.073, 1.266, 8.028], [4.082, 4.811, 8.127], [8.373, 7.214, 8.673], [8.325, 0.058, 8.726], [6.236, 3.651, 8.972], [10.366, 3.57, 9.127], [8.684, 7.156, 11.083], [8.018, 0.496, 11.231], [6.799, 2.947, 11.341], [4.184, 5.254, 11.613], [2.215, 3.591, 11.703], [1.964, 0.586, 12.793], [8.301, 4.818, 12.764], [4.601, 2.231, 12.854], [8.353, 7.14, 13.89], [8.459, 2.172, 13.887], [4.257, 4.616, 13.93], [2.738, 2.265, 14.261], [11.188, 7.033, 14.482], [6.898, 4.577, 14.484], [9.836, 4.616, 14.872], [5.731, 2.206, 14.996], [5.605, 6.944, 15.013], [1.521, 2.187, 16.401], [3.563, 0.979, 16.419], [3.571, 3.364, 16.413], [9.798, 7.007, 16.414], [7.741, 5.809, 16.443], [3.544, 5.777, 16.432], [7.79, 3.394, 16.44], [7.769, 1.002, 16.432], [5.632, 4.579, 16.508], [9.836, 4.591, 17.915], [5.659, 6.995, 17.973], [5.676, 2.174, 17.966], [8.46, 2.188, 18.477], [4.279, 4.575, 18.483], [8.437, 6.989, 18.483], [11.224, 6.991, 18.964], [2.888, 2.178, 18.961], [7.064, 4.584, 18.98], [9.151, 3.387, 20.497], [4.972, 5.786, 20.503], [4.967, 0.971, 20.483], [7.067, 2.176, 20.498], [2.896, 4.584, 20.481], [7.046, 6.996, 20.497], [0.802, 0.98, 20.503], [4.977, 3.37, 20.512], [9.147, 5.788, 20.481], [11.235, 6.994, 21.995], [2.88, 2.184, 22.013], [7.059, 4.581, 22.012], [9.839, 4.583, 22.516], [5.662, 6.99, 22.53], [5.671, 2.182, 22.516], [8.455, 2.183, 23.082], [4.268, 4.584, 23.068], [8.442, 6.989, 22.994]]}, "structure_relaxed_in_r2scan": {"lattice_angstrom": [[8.341, 0.0, 0.0], [4.17, 7.223, 0.0], [-4.704, -3.495, 39.521]], "species": ["Cr", "Cr", "Cr", "Cr", "Cr", "Cr", "Cr", "Cr", "Cr", "Nb", "Nb", "Nb", "Cr", "Cr", "Cr", "Nb", "Nb", "Nb", "S", "S", "S", "S", "S", "Nb", "Cd", "Cd", "Cd", "S", "Cd", "S", "S", "S", "Cd", "Cd", "Cd", "Cd", "S", "S", "S", "S", "Cd", "Cd", "Cd", "Cd", "S", "S", "S", "S", "Cd", "Cd", "Cd", "Cd", "S", "S", "S", "S", "Cd", "Cd", "Cd", "Cd", "S", "S", "S", "S", "Cd", "Cd", "Cd", "Cd", "S", "S", "S", "S", "Cd", "Cd", "Cd", "S", "Cd", "S", "S", "S", "Nb", "Nb", "Nb", "Cr", "S", "Cr", "Nb", "Nb", "Nb", "Cr", "Cr", "Cr", "Cr", "Cr", "Cr", "Cr", "Cr", "Cr", "Nb", "Nb", "Nb", "Cr", "Cr", "Cr", "Nb", "Nb", "Nb", "Cr", "Cr", "Cr", "Cr", "Cr", "Cr", "Cr", "Cr", "Cr", "Nb", "Nb", "Nb", "Cr", "Cr", "Cr", "Nb", "Nb", "Nb"], "cartesian_positions_angstrom": [[2.729, 4.495, -15.006], [2.723, 2.057, -15.017], [6.884, 2.062, -15.007], [4.825, 3.282, -14.975], [8.94, 5.674, -14.987], [0.625, 0.866, -14.956], [11.042, 6.908, -14.95], [6.888, 4.466, -14.96], [6.888, 6.862, -14.914], [8.973, 3.297, -13.562], [4.806, 0.817, -13.415], [4.822, 5.666, -13.319], [3.283, 3.404, -13.052], [7.633, 0.852, -12.936], [7.515, 5.72, -12.841], [2.085, 0.96, -12.574], [6.237, 3.182, -12.48], [10.347, 5.599, -12.505], [4.177, 2.33, -11.333], [8.579, 2.22, -11.309], [11.976, 6.688, -11.209], [8.688, 6.806, -11.179], [6.042, 5.238, -11.101], [8.275, 4.445, -10.725], [2.65, 4.058, -9.876], [0.258, 0.064, -8.764], [4.056, 0.01, -8.574], [8.398, 4.714, -8.13], [6.186, 3.482, -8.585], [2.157, 1.486, -8.057], [6.312, 1.067, -8.036], [4.208, 4.852, -8.017], [6.256, 1.204, -5.5], [8.341, 4.816, -5.5], [2.085, 1.204, -5.5], [4.17, 4.816, -5.5], [0.0, 0.0, -4.666], [10.426, 3.612, -4.666], [8.341, 7.223, -4.666], [6.256, 3.612, -4.666], [0.0, 0.0, -2.112], [10.426, 3.612, -2.112], [8.341, 7.223, -2.112], [6.256, 3.612, -2.112], [6.256, 1.204, -1.277], [8.341, 4.816, -1.277], [2.085, 1.204, -1.277], [4.17, 4.816, -1.277], [6.256, 1.204, 1.277], [8.341, 4.816, 1.277], [2.085, 1.204, 1.277], [4.17, 4.816, 1.277], [0.0, 0.0, 2.112], [10.426, 3.612, 2.112], [8.341, 7.223, 2.112], [6.256, 3.612, 2.112], [0.0, 0.0, 4.666], [10.426, 3.612, 4.666], [8.341, 7.223, 4.666], [6.256, 3.612, 4.666], [6.256, 1.204, 5.5], [8.341, 4.816, 5.5], [2.085, 1.204, 5.5], [4.17, 4.816, 5.5], [6.27, 1.276, 7.992], [8.36, 4.748, 8.047], [2.08, 1.269, 8.058], [4.113, 4.812, 8.154], [8.359, 7.215, 8.724], [8.336, 0.053, 8.739], [6.259, 3.626, 8.932], [10.386, 3.59, 9.126], [9.098, 7.1, 11.11], [7.895, 0.436, 11.282], [6.761, 2.996, 11.369], [4.291, 5.195, 11.639], [2.217, 3.634, 11.753], [1.933, 0.543, 12.775], [8.257, 4.791, 12.826], [4.616, 2.174, 12.842], [8.318, 7.111, 13.894], [8.505, 2.188, 13.885], [4.192, 4.581, 13.973], [2.747, 2.241, 14.215], [11.221, 6.972, 14.451], [6.899, 4.506, 14.632], [9.832, 4.604, 14.898], [5.711, 2.184, 14.997], [5.592, 6.959, 15.032], [1.532, 2.191, 16.402], [3.533, 1.018, 16.406], [3.54, 3.351, 16.434], [9.76, 6.998, 16.417], [7.744, 5.833, 16.459], [3.537, 5.781, 16.465], [7.764, 3.385, 16.418], [7.751, 1.016, 16.431], [5.604, 4.599, 16.521], [9.818, 4.606, 17.931], [5.641, 7.025, 17.987], [5.659, 2.182, 17.971], [8.423, 2.21, 18.465], [4.277, 4.61, 18.482], [8.424, 7.002, 18.462], [11.21, 7.014, 18.946], [2.876, 2.202, 18.945], [7.056, 4.597, 18.984], [9.142, 3.413, 20.505], [4.957, 5.798, 20.504], [4.947, 0.989, 20.486], [7.054, 2.195, 20.513], [2.874, 4.603, 20.482], [7.034, 7.016, 20.49], [0.789, 1.009, 20.51], [4.959, 3.387, 20.507], [9.125, 5.814, 20.486], [11.228, 7.009, 22.006], [2.868, 2.205, 22.018], [7.039, 4.597, 22.027], [9.823, 4.598, 22.538], [5.643, 7.01, 22.517], [5.674, 2.181, 22.528], [8.45, 2.209, 23.091], [4.254, 4.595, 23.056], [8.432, 7.012, 22.979]]}}], "notes_on_the_results": {"notes": ["in cells 1 and 2 the two interfaces together are rich in the semiconductor's anions, as the search could choose among a face's endings and add atoms; a real contact with fewer to draw on could have another barrier", "the search could add or remove atoms at the chemical potentials given, as if from a reservoir, and the interface energy includes what that gained; had the two crystals been their only source, with pure elements left over, the same cells would give 0.89 J/m², or less if those elements reacted in turn", "the calculated gap is 0.2 to 0.4 eV narrower than the measured one"]}, "run_times": ["structure search with the learned potential PET-MAD, 2 runs (125 to 152 atoms): 697 to 1,009 s each on 16 vCPUs (AMD EPYC).", "r²SCAN relaxation in our DFT code, 2 runs (125 to 152 atoms): 252 to 338 s each on 16 vCPUs (AMD EPYC).", "r²SCAN single point in our DFT code (152 atoms): 1,259 s on 16 vCPUs (AMD EPYC).", "r²SCAN single point in our DFT code (125 atoms): 247 s on 16 vCPUs (AMD EPYC)."]}